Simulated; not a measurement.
{"material": "amorphous Si₁₉Ga₁₄Ge₇Se₆₀", "family": "chalcogenide glasses", "design": {"Ge": 7, "As": 0, "Sb": 0, "Si": 19, "Ga": 14, "chalcogens": {"Se": 100}}, "nominal_atomic_percent": {"Si": 19, "Ga": 14, "Ge": 7, "Se": 60.0}, "method": "A learned potential (a NEP fitted to r²SCAN-D3) cooled 16 melts of about 400 atoms from 1400 K at 0.5 K/ps in LAMMPS. The melts were cooled under 0.1 GPa, which was then released. The densities and neighbours are the potential's, at 300 K, over the 16 that stayed amorphous. The mean coordination counts an atom's neighbours, which lie within 1.18 times the sum of the covalent radii. The neighbours are counted in the same way. The rest are means over small cells, which the potential quenched faster. r²SCAN-D3 in the DFT code relaxed the atoms without spin, in a cell whose volume the potential had set, and HSE06 was run on the result. A gap lies between a cell's highest filled and lowest empty levels at Γ. The gap without tail states leaves about four orbitals per hundred atoms out of each band. The formation energy is from the elements' crystals, with no correction. The quench is many orders of magnitude faster than any real melt's, and the glass has no hydrogen or pores, so a deposited film may be denser or lighter. This composition may crystallise or unmix when it is really melted. In tests r²SCAN-D3 lowered the potential's resting cells by 20 to 75 meV/atom, so the potential's structures are approximate.", "check_against_measurements": {"summary": "This method's density was compared with 44 bulk chalcogenide glasses. It was 5% low on average and 12% low at worst, and a change between any two was off by 4.4% (root mean square). Between like glasses of one series it did no better than keeping the volume of an atom constant. The error follows the composition, for a reason that is unchecked. Ge–As–Se glasses with at most 25% Ge and at least 60% Se were 6 to 10% too light and GeS₂ 12%, while selenides with 33 to 40% Ge were within 2%, glasses with Ga within about 3%, and tellurides 0 to 5% too light. The number density is the same quantity over the known mean mass, so it has the same errors. No deposited film was compared, and nor was any gap, formation energy or coordination number.", "properties": {"density": {"bar": "met", "least_change_taken_as_resolved": "13%"}, "number density": {"bar": "met", "least_change_taken_as_resolved": "13%"}}}, "density_g_per_cm3": {"mean": 3.839, "standard_error": 0.014}, "atoms_per_nm3": {"mean": 34.221, "standard_error": 0.121}, "mean_coordination": {"mean": 2.958, "standard_error": 0.004}, "formation_energy_ev_per_atom": {"mean": -0.396, "standard_error": 0.004}, "r2scan_gap_ev": {"mean": 1.323, "standard_error": 0.111}, "r2scan_gap_without_tail_states_ev": {"mean": 2.073, "standard_error": 0.053}, "hse06_gap_ev": {"mean": 1.747, "standard_error": 0.108}, "hse06_gap_without_tail_states_ev": {"mean": 2.564, "standard_error": 0.055}, "each_glass_density_g_per_cm3": [3.79, 3.918, 3.828, 3.835, 3.847, 3.894, 3.862, 3.813, 3.895, 3.694, 3.828, 3.817, 3.833, 3.803, 3.871, 3.901], "neighbours": {"Ga": {"Ga": {"number": 0.036, "distance_angstrom": 2.435}, "Ge": {"number": 0.158, "distance_angstrom": 2.493}, "Si": {"number": 0.056, "distance_angstrom": 2.405}, "Se": {"number": 3.725, "distance_angstrom": 2.471}}, "Ge": {"Ga": {"number": 0.317, "distance_angstrom": 2.493}, "Ge": {"number": 0.312, "distance_angstrom": 2.584}, "Si": {"number": 0.121, "distance_angstrom": 2.429}, "Se": {"number": 2.455, "distance_angstrom": 2.547}}, "Si": {"Ga": {"number": 0.041, "distance_angstrom": 2.405}, "Ge": {"number": 0.044, "distance_angstrom": 2.429}, "Si": {"number": 0.109, "distance_angstrom": 2.36}, "Se": {"number": 3.808, "distance_angstrom": 2.299}}, "Se": {"Ga": {"number": 0.869, "distance_angstrom": 2.471}, "Ge": {"number": 0.286, "distance_angstrom": 2.547}, "Si": {"number": 1.206, "distance_angstrom": 2.299}}}, "small_cells": {"asked": 6, "relaxed": 6, "with_hse06": 6, "whose_relaxation_ended_early": 0, "with_crystalline_order": 0}, "run_times": ["a learned potential's quench at 0.5 K/ps in LAMMPS, 4 melts to a run, 4 runs (400 atoms): 5,948 to 6,018 s each on 4 vCPUs (AMD EPYC).", "a learned potential's quench of 6 small cells in LAMMPS (82 atoms): 525 s on 4 vCPUs (AMD EPYC).", "r²SCAN-D3 relaxation, 6 runs (76 to 82 atoms): 85 to 558 s each on 16 vCPUs (AMD EPYC).", "r²SCAN-D3 single point, 6 runs (76 to 82 atoms): 11 to 19 s each on 16 vCPUs (AMD EPYC, Intel Xeon).", "HSE06 single point, 6 runs (76 to 82 atoms): 27 to 45 s each on 16 vCPUs (AMD EPYC, Intel Xeon)."]}